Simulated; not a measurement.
{"series": "Capture at the levels of Al_Ti in rutile TiO₂", "what_changes": "the charge", "about": "These values are gathered from the members' own records, and the series may have further members that aren't given here. A pair of members is compared in the methods that have both. The methods disagree on it if two put it in opposite orders, each by more than any stated margin, and it's otherwise too close to tell if one is within that margin. Signs are counted likewise. A percentage is null where the mean size is within the margin. Agreement between methods doesn't show that they're right.", "quantities": [{"quantity": "the level above the valence band, in eV", "methods_and_checks": ["DFT, in supercells of 120 to 224 sites, with the screened hybrid HSE06, r²SCAN with 1/ε∞ of exact exchange (DD-r²SCAN), the middle-range hybrid HISS and plain r²SCAN. Each has its own band edges and its own curves, along the line between the two charges' minima. A small v is a vacancy. HSE06's levels passed their lab check, missing 55 measured ones, mostly in Si, Ge and GaN, by 0.13 eV on average (10% of the gap), while HISS's and r²SCAN's failed it. HSE06's differences within a host missed by 0.14 eV, nearly their own mean size, its only three in oxides were about 0.4 eV too shallow, and no gate oxide or silicon nitride was checked."], "members": [{"member": "(+1/0)", "note": "Its own record has further notes.", "HSE06": 0.34, "DD-r²SCAN": 0.41, "HISS": 0.87}, {"member": "(0/-1)", "note": "Its own record has further notes.", "HSE06": 0.35, "DD-r²SCAN": 0.42, "HISS": 0.88}], "agreement": {"margin": 0.03, "all methods": {"on_each_member's_sign": {"agree": 2, "disagree": 0}, "on_each_pair's_order": {"agree": 0, "disagree": 0}}, "DD-r²SCAN against HSE06": {"on_each_member's_sign": {"agree": 2, "disagree": 0}, "on_each_pair's_order": {"agree": 0, "disagree": 0}, "mean_difference": 0.07, "mean_absolute_difference_as_percent_of_the_mean_size": 20.3, "mean_absolute_difference_in_changes_between_members_as_percent_of_their_mean_size": null}, "HISS against HSE06": {"on_each_member's_sign": {"agree": 2, "disagree": 0}, "on_each_pair's_order": {"agree": 0, "disagree": 0}, "mean_difference": 0.53, "mean_absolute_difference_as_percent_of_the_mean_size": 153.6, "mean_absolute_difference_in_changes_between_members_as_percent_of_their_mean_size": null}}}, {"quantity": "the mean of the two charges' relaxation energies, in eV", "methods_and_checks": ["DFT, in supercells of 120 to 224 sites, with the screened hybrid HSE06, r²SCAN with 1/ε∞ of exact exchange (DD-r²SCAN), the middle-range hybrid HISS and plain r²SCAN. Each has its own band edges and its own curves, along the line between the two charges' minima. A small v is a vacancy. These missed their lab check: 20 in HSE06, mostly in GaN, were too large by 0.17 eV on average (53% of their mean), as an offset and not a factor, though changes within a host were good to 28%."], "members": [{"member": "(+1/0)", "note": "Its own record has further notes. HSE06's, DD-r²SCAN's and HISS's rest on an extended curve.", "HSE06": 1.3, "DD-r²SCAN": 1.28, "HISS": 1.59}, {"member": "(0/-1)", "note": "Its own record has further notes. HSE06's, DD-r²SCAN's and HISS's rest on an extended curve.", "HSE06": 1.36, "DD-r²SCAN": 1.32, "HISS": 1.61}], "agreement": {"margin": 0.03, "all methods": {"on_each_member's_sign": {"agree": 2, "disagree": 0}, "on_each_pair's_order": {"agree": 0, "disagree": 0}}, "DD-r²SCAN against HSE06": {"on_each_member's_sign": {"agree": 2, "disagree": 0}, "on_each_pair's_order": {"disagree": 0}, "mean_difference": -0.03, "mean_absolute_difference_as_percent_of_the_mean_size": 2.3, "mean_absolute_difference_in_changes_between_members_as_percent_of_their_mean_size": 33.3}, "HISS against HSE06": {"on_each_member's_sign": {"agree": 2, "disagree": 0}, "on_each_pair's_order": {"agree": 0, "disagree": 0}, "mean_difference": 0.27, "mean_absolute_difference_as_percent_of_the_mean_size": 20.3, "mean_absolute_difference_in_changes_between_members_as_percent_of_their_mean_size": 66.7}}}, {"quantity": "the classical barrier to capturing an electron, in eV, where the level is in the gap and the curves give one under 2.5", "methods_and_checks": ["DFT, in supercells of 120 to 224 sites, with the screened hybrid HSE06, r²SCAN with 1/ε∞ of exact exchange (DD-r²SCAN), the middle-range hybrid HISS and plain r²SCAN. Each has its own band edges and its own curves, along the line between the two charges' minima. A small v is a vacancy. These missed their lab check: half of 16 in HSE06 were 0.12 to 2.3 eV where the measured activation energy is under 0.09, so a high one doesn't show that the real capture is slow."], "members": [{"member": "(+1/0)", "note": "Its own record has further notes. HSE06's, DD-r²SCAN's and HISS's rest on an extended curve."}, {"member": "(0/-1)", "note": "Its own record has further notes."}]}, {"quantity": "the classical barrier to capturing a hole, in eV, where the level is in the gap and the curves give one under 2.5", "methods_and_checks": ["DFT, in supercells of 120 to 224 sites, with the screened hybrid HSE06, r²SCAN with 1/ε∞ of exact exchange (DD-r²SCAN), the middle-range hybrid HISS and plain r²SCAN. Each has its own band edges and its own curves, along the line between the two charges' minima. A small v is a vacancy. These missed their lab check: half of 16 in HSE06 were 0.12 to 2.3 eV where the measured activation energy is under 0.09, so a high one doesn't show that the real capture is slow."], "members": [{"member": "(+1/0)", "note": "Its own record has further notes. HSE06's, DD-r²SCAN's and HISS's rest on an extended curve.", "HISS": 0.09}, {"member": "(0/-1)", "note": "Its own record has further notes. HSE06's, DD-r²SCAN's and HISS's rest on an extended curve.", "HISS": 0.09}]}]}